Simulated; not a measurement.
{"formula": "TlInS2", "space_group": "I4/mcm", "property": "Bader charges", "method": {"name": "r²SCAN+rVV10, with Bader's analysis of the density", "program": "our DFT code", "known_error": "In our tests on over 100 crystals, our DFT code's and VASP's mean charges of an element differed by 0.01 e in the median, and by about 0.3 e at most, in perchlorates, where our DFT code's match a calculation with all the electrons."}, "notes": ["A Bader charge is not an oxidation state: in a salt it's usually smaller, and in an alloy it also counts how the atoms share the space.", "Our own script averages the atoms' charges, and gives any maximum of the density on a bond between two like atoms of a non-metal or metalloid to those atoms.", "The values leave out spin–orbit coupling.", "The remaining notes are on the crystal's structure and ground state.", "Without spin–orbit coupling, a narrow gap in r²SCAN+rVV10 of a compound of Sb, Te, Hg or Tl can be too wide as well as too narrow.", "With spin–orbit coupling a gap in r²SCAN+rVV10 is usually too narrow, so it needn't be nearer the real one than the gap without."], "structure": {"cell": {"a": 7.794, "c": 6.663}, "sites": [["Tl", "4a", 0, 0, 0.25], ["In", "4b", 0, 0.5, 0.25], ["S", "8h", 0.1685, 0.6685, 0]], "relaxed_in": "r²SCAN+rVV10", "starting_structure": "a calculated one from the Materials Project"}, "values": {"mean_charges_e": {"Tl": 0.62, "In": 1.32, "S": -0.97}, "mean_basin_volumes_Å3": {"Tl": 26.7, "In": 17.8, "S": 28.3}}, "ground_state": {"method": "r²SCAN+rVV10", "program": "our DFT code", "energy_above_hull_meV_per_atom": 30, "magnetic_order": "none"}, "notes_on_the_results": {"notes": ["The remaining notes are on the crystal's structure and ground state.", "The crystal lies 30 meV per atom above another structure of this formula, a measured one (COD 7222901) in space group P6_3/mmc."]}, "run_times": {"this_property": ["Our DFT code, r²SCAN+rVV10 single point with Bader charges (8 atoms, 192 k-points): 20 s on 4 vCPUs (AMD EPYC)."]}}